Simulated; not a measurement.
{"material": "amorphous SiO₂/largely crystalline HfO₂ with an oxide layer of 75% Mg and 25% V", "family": "dipole layers between amorphous silica and largely crystalline hafnia", "design": {"dopant": "V", "codopant": "Mg", "share": 75}, "added_cations_1e14_per_cm2": {"Mg": 5.44, "V": 1.81}, "method": "Learned potentials made this structure. NEP89 quenched the two films, and PET-MAD relaxed them, and then, with every mass set to 25 u, melted the middle of the stack at 5000 K, held it at 3200 K for 4.5 ps, cooled it to 1400 K in 9 ps and then to 100 K, and relaxed it. r²SCAN at 500 eV (PAW, Γ point, dipole correction) then relaxed it for up to 12 steps, towards 0.12 eV/Å. Atoms tagged 0 stayed where the potentials put them, and those tagged 2 moved as one body. The undoped stacks' and crystalline oxides' values were calculated beforehand in the DFT code, with the same PAW files. A threshold shift is the vacuum step of a blank, which is the same stack with a layer of HfO₂, less this stack's.", "check_against_measurements": "This method missed its check: for six elements, differences between mean shifts were 0.32 V off, where 0.25 was allowed and predicting no change gives 0.44. That supports a large change's direction, and not its size. The other quantities are unchecked. No measured shift was compared for V.", "limits": "There is no silicon channel, gate metal or fixed charge, and the layer was put at the interface by hand. The potentials have no explicit long-range electrostatics. PET-MAD's energies favour large dipoles more than r²SCAN's do, so it probably exaggerates differences between layers. The slab's free faces can set its gap. The melt's height is fixed by an assumed volume for each oxide, which the added thickness mostly repeats.", "note": "This is one small glass. Its step scatters from glass to glass by 0.6 to 1.2 V, depending on the layer, so only the mean of many is a prediction. A state's shares are as the DFT code divides it among the atoms, and another division would give other shares.", "zero_of_the_shifts": "The blank only adds HfO₂ to HfO₂, which should shift nothing, yet its vacuum step lies 0.26 ± 0.05 V from that of the stack with no layer, for an unknown cause. So the zero of these shifts is unsure by about that much, and those from the blank were mostly more negative than the measured ones.", "threshold_shift_of_all_cells_V": {"mean": -0.298, "standard_error": 0.081, "cells": 127, "mean_from_the_stack_with_no_layer": -0.029}, "r2SCAN": {"vacuum_step_hafnia_less_silica_eV": -1.712, "slab_gap_eV": 2.502, "highest_filled_state_shares": {"Si": 0.03, "O": 0.94, "Hf": 0.0, "V": 0.01, "Mg": 0.02}, "lowest_empty_state_shares": {"Si": 0.0, "O": 0.29, "Hf": 0.04, "V": 0.67, "Mg": 0.0}, "threshold_shift_V": 0.168, "largest_force_left_eV_per_angstrom": 0.436, "dopants": {"Mg": {"effective_coordination_number": 4.04, "oxygen_bond_angstrom": 1.997, "share_of_its_oxygens_on_Si": 0.6, "share_of_its_oxygens_on_Hf": 0.5}, "V": {"effective_coordination_number": 3.87, "oxygen_bond_angstrom": 1.708, "share_of_its_oxygens_on_Si": 0.12, "share_of_its_oxygens_on_Hf": 0.75}}, "Si_O_Si_bridges": 42, "oxygens_on_one_Si": 12, "O_O_bonds": 0}, "structure_from_the_learned_potentials": {"cell_angstrom": [10.5, 10.5, 28.0], "elements": "Si O Si Si Si O O O O Si O O Si O O O O O Si O O Si O O Si Si O Si O Si O O O O Si O O Si O Si O O O Si Si O Si Si Si O Si O O O Si O O O O O O O O Si O O O O O Si O O Hf O Hf O O O O O O Hf O O O Hf Hf O Hf O O Hf Hf Hf O O Hf O Hf O O Hf Hf Hf O Hf O O O Hf O O Hf Hf Hf O O O O O O Hf O O Hf O O O O O O O O O O Hf O O Hf Hf O O O O O V Mg O O Mg O Mg O O Mg O O V O Mg Mg O O", "tags": "0000100111000100000111001101100111011011100001101100001110011011110010002212121222122121222221112111211221222211221221211221112222211111121111111111111111111111111", "positions_angstrom": [[8.664, 9.329, 6.041], [10.185, 8.838, 5.98], [7.684, 6.596, 5.894], [7.259, 2.282, 8.32], [7.328, 0.986, 11.114], [2.057, 10.131, 5.962], [5.978, 1.662, 7.526], [2.037, 4.656, 12.001], [4.406, 3.75, 12.693], [2.819, 2.416, 8.87], [9.453, 3.037, 5.047], [3.985, 9.291, 7.437], [4.941, 5.082, 6.067], [9.962, 8.763, 11.629], [10.035, 4.465, 7.296], [1.264, 8.725, 8.026], [8.048, 9.364, 7.561], [1.68, 3.224, 8.093], [7.469, 8.053, 8.36], [1.698, 8.595, 13.176], [3.258, 7.566, 9.237], [0.949, 9.355, 12.025], [6.226, 5.941, 5.551], [8.746, 0.332, 5.43], [5.284, 4.412, 9.019], [3.167, 4.651, 13.212], [8.416, 2.32, 7.204], [9.57, 7.542, 10.64], [4.22, 3.182, 9.06], [5.539, 1.998, 5.98], [4.389, 0.881, 5.71], [3.725, 6.134, 13.443], [0.45, 7.199, 9.812], [7.625, 1.304, 9.543], [3.386, 0.126, 6.751], [2.196, 2.422, 10.407], [0.598, 4.566, 9.819], [2.026, 5.938, 5.914], [6.816, 9.994, 11.446], [5.257, 9.505, 11.586], [6.791, 3.729, 8.897], [6.88, 1.986, 5.058], [7.811, 8.13, 5.293], [4.512, 8.522, 8.738], [0.859, 4.606, 8.21], [0.721, 0.441, 12.388], [10.084, 1.549, 12.58], [1.22, 8.806, 6.404], [1.274, 3.658, 10.988], [5.321, 5.189, 10.412], [9.922, 4.499, 5.667], [8.8, 5.603, 5.272], [1.813, 5.718, 7.515], [5.887, 7.891, 8.22], [8.488, 5.908, 12.88], [0.162, 2.986, 11.981], [5.058, 8.061, 12.229], [4.932, 5.23, 7.671], [3.539, 5.602, 5.449], [1.793, 9.294, 10.599], [9.825, 2.04, 14.111], [0.9, 5.006, 5.151], [4.787, 9.515, 10.002], [1.726, 8.157, 9.446], [8.247, 7.987, 9.768], [9.517, 5.178, 13.815], [4.967, 3.49, 5.756], [1.839, 7.519, 5.661], [9.15, 6.201, 11.414], [8.409, 1.913, 5.633], [7.998, 6.759, 7.508], [3.024, 1.074, 7.995], [6.306, 5.254, 21.427], [7.418, 3.504, 21.137], [4.799, 0.053, 18.77], [10.139, 0.002, 20.939], [8.78, 0.038, 17.4], [7.749, 1.755, 22.951], [6.78, 1.68, 15.412], [4.94, 1.752, 22.903], [10.138, 3.497, 20.935], [3.642, 0.002, 22.526], [0.939, 5.208, 19.279], [2.17, 0.001, 21.134], [7.42, 0.006, 21.137], [2.863, 2.487, 15.975], [1.055, 1.751, 21.416], [4.144, 1.716, 14.67], [1.056, 8.752, 21.418], [2.498, 8.753, 22.948], [2.497, 1.754, 22.942], [8.894, 3.502, 22.524], [1.056, 5.25, 21.417], [10.019, 0.791, 15.81], [6.079, 8.838, 19.307], [1.327, 1.428, 15.611], [6.307, 8.756, 21.425], [9.262, 2.584, 16.843], [7.419, 8.854, 17.586], [9.108, 5.281, 18.238], [4.89, 0.004, 20.943], [2.393, 8.627, 17.02], [10.208, 6.924, 18.802], [8.894, 0.004, 22.526], [7.751, 5.253, 22.953], [10.293, 3.529, 18.474], [10.192, 1.753, 22.895], [4.941, 5.253, 22.901], [2.168, 7.002, 21.135], [6.304, 1.755, 21.426], [0.776, 9.923, 17.048], [3.667, 5.351, 19.238], [3.643, 7.001, 22.527], [3.64, 3.502, 22.526], [10.221, 10.225, 18.786], [10.137, 7.001, 20.935], [4.94, 8.751, 22.898], [8.885, 8.465, 18.906], [2.497, 5.252, 22.947], [1.254, 3.721, 17.165], [6.704, 3.442, 17.674], [8.896, 7.002, 22.526], [7.75, 8.758, 22.952], [3.603, 6.854, 17.124], [5.057, 3.709, 18.846], [1.085, 6.972, 17.287], [4.889, 7.002, 20.942], [10.192, 5.25, 22.892], [4.889, 3.502, 20.943], [2.169, 3.504, 21.13], [10.192, 8.747, 22.894], [7.535, 4.397, 15.529], [6.009, 10.256, 17.227], [5.638, 1.795, 19.348], [0.393, 1.675, 19.14], [5.038, 0.112, 15.453], [8.561, 7.893, 16.135], [7.418, 7.005, 21.142], [2.411, 5.335, 17.727], [4.868, 7.071, 18.766], [6.174, 5.352, 19.271], [6.366, 7.123, 17.399], [3.569, 8.903, 18.611], [9.367, 9.882, 14.509], [8.74, 1.178, 11.839], [8.187, 8.646, 14.654], [6.172, 3.888, 11.692], [0.908, 8.664, 19.336], [3.797, 0.93, 17.166], [4.55, 1.822, 12.742], [7.005, 5.31, 12.631], [5.3, 6.231, 12.138], [6.231, 2.02, 11.675], [4.472, 10.421, 12.673], [7.345, 5.43, 17.392], [3.611, 9.141, 15.464], [3.851, 3.834, 17.216], [7.54, 2.927, 16.247], [8.159, 7.455, 13.448], [3.492, 8.148, 13.561], [0.302, 3.853, 13.954], [6.643, 9.346, 14.884], [2.317, 3.958, 14.47]]}, "structure_after_r2SCAN": {"cell_angstrom": [10.5, 10.5, 28.0], "elements": "Si O Si Si Si O O O O Si O O Si O O O O O Si O O Si O O Si Si O Si O Si O O O O Si O O Si O Si O O O Si Si O Si Si Si O Si O O O Si O O O O O O O O Si O O O O O Si O O Hf O Hf O O O O O O Hf O O O Hf Hf O Hf O O Hf Hf Hf O O Hf O Hf O O Hf Hf Hf O Hf O O O Hf O O Hf Hf Hf O O O O O O Hf O O Hf O O O O O O O O O O Hf O O Hf Hf O O O O O V Mg O O Mg O Mg O O Mg O O V O Mg Mg O O", "tags": "0000100111000100000111001101100111011011100001101100001110011011110010002212121222122121222221112111211221222211221221211221112222211111121111111111111111111111111", "positions_angstrom": [[8.664, 9.329, 6.041], [10.185, 8.838, 5.98], [7.684, 6.596, 5.894], [7.259, 2.282, 8.32], [7.501, 0.871, 10.993], [2.057, 10.131, 5.962], [5.978, 1.662, 7.526], [2.239, 4.618, 11.8], [4.577, 3.71, 12.604], [2.807, 2.405, 8.864], [9.453, 3.037, 5.047], [3.985, 9.291, 7.437], [4.941, 5.082, 6.067], [9.974, 8.707, 11.617], [10.035, 4.465, 7.296], [1.264, 8.725, 8.026], [8.048, 9.364, 7.561], [1.68, 3.224, 8.093], [7.469, 8.053, 8.36], [1.699, 8.436, 13.137], [3.265, 7.564, 9.224], [0.963, 9.275, 12.028], [6.226, 5.941, 5.551], [8.746, 0.332, 5.43], [5.245, 4.424, 9.018], [3.25, 4.526, 13.092], [8.416, 2.32, 7.204], [9.599, 7.485, 10.625], [4.202, 3.187, 9.075], [5.539, 1.998, 5.98], [4.389, 0.881, 5.71], [3.805, 5.996, 13.414], [0.474, 7.16, 9.783], [7.542, 1.159, 9.408], [3.386, 0.126, 6.751], [2.164, 2.331, 10.365], [0.57, 4.507, 9.817], [2.026, 5.938, 5.914], [6.971, 9.89, 11.392], [5.425, 9.41, 11.602], [6.768, 3.678, 9.021], [6.88, 1.986, 5.058], [7.811, 8.13, 5.293], [4.512, 8.522, 8.738], [0.859, 4.606, 8.21], [0.787, 0.34, 12.49], [10.134, 1.456, 12.4], [1.22, 8.806, 6.404], [1.316, 3.611, 10.964], [5.323, 5.24, 10.373], [9.922, 4.499, 5.667], [8.8, 5.603, 5.272], [1.813, 5.718, 7.515], [5.887, 7.891, 8.22], [8.612, 5.686, 12.843], [0.303, 2.91, 12.036], [5.118, 7.996, 12.286], [4.932, 5.23, 7.671], [3.539, 5.602, 5.449], [1.799, 9.264, 10.602], [9.382, 1.821, 13.79], [0.9, 5.006, 5.151], [4.827, 9.463, 10.067], [1.733, 8.144, 9.434], [8.257, 7.909, 9.769], [9.609, 4.917, 13.775], [4.967, 3.49, 5.756], [1.839, 7.519, 5.661], [9.279, 6.136, 11.427], [8.409, 1.913, 5.633], [7.998, 6.759, 7.508], [3.024, 1.074, 7.995], [5.999, 5.348, 21.065], [7.111, 3.598, 20.775], [4.437, 0.145, 18.47], [9.832, 0.096, 20.577], [8.482, 0.124, 17.061], [7.441, 1.849, 22.589], [6.623, 1.704, 14.907], [4.632, 1.845, 22.541], [9.831, 3.591, 20.573], [3.335, 0.095, 22.164], [0.629, 5.343, 18.901], [1.863, 0.094, 20.772], [7.112, 0.1, 20.776], [2.656, 2.367, 15.854], [0.747, 1.845, 21.054], [3.997, 1.557, 14.644], [0.749, 8.845, 21.057], [2.19, 8.846, 22.587], [2.19, 1.848, 22.58], [8.587, 3.595, 22.162], [0.749, 5.344, 21.055], [9.73, 0.779, 15.508], [5.8, 8.928, 18.96], [0.897, 1.79, 15.26], [6.0, 8.849, 21.063], [8.955, 2.668, 16.498], [7.107, 8.972, 17.334], [8.782, 5.334, 17.943], [4.583, 0.098, 20.581], [2.135, 8.742, 16.79], [9.833, 7.069, 18.332], [8.586, 0.098, 22.164], [7.443, 5.346, 22.591], [9.995, 3.651, 18.124], [9.884, 1.846, 22.534], [4.633, 5.347, 22.54], [1.861, 7.095, 20.773], [5.996, 1.848, 21.064], [0.526, 10.083, 16.698], [3.388, 5.436, 18.888], [3.335, 7.094, 22.165], [3.333, 3.595, 22.164], [9.938, 10.336, 18.467], [9.83, 7.094, 20.573], [4.633, 8.845, 22.537], [8.58, 8.666, 18.709], [2.19, 5.345, 22.586], [0.899, 3.892, 16.76], [6.348, 3.461, 17.23], [8.589, 7.096, 22.165], [7.443, 8.852, 22.591], [3.337, 6.926, 16.764], [4.774, 3.764, 18.502], [0.842, 7.102, 16.943], [4.582, 7.096, 20.58], [9.885, 5.343, 22.53], [4.582, 3.596, 20.582], [1.862, 3.597, 20.769], [9.885, 8.841, 22.533], [7.29, 4.48, 15.182], [5.629, 10.379, 16.885], [5.381, 1.863, 19.001], [0.104, 1.794, 18.802], [5.047, -0.103, 14.947], [8.668, 7.72, 16.336], [7.111, 7.099, 20.78], [2.115, 5.432, 17.381], [4.59, 7.131, 18.405], [5.901, 5.396, 18.9], [6.125, 7.211, 17.07], [3.314, 8.878, 18.373], [9.482, 9.55, 14.403], [9.072, 0.996, 11.308], [8.363, 8.349, 14.754], [6.352, 3.831, 11.39], [0.629, 8.771, 18.943], [3.072, 0.944, 17.275], [4.988, 1.886, 12.902], [7.129, 5.169, 12.474], [5.395, 6.112, 12.174], [6.556, 1.967, 11.703], [4.874, 10.42, 12.8], [7.046, 5.475, 17.067], [3.512, 9.154, 15.261], [3.52, 3.854, 16.943], [7.271, 2.98, 15.84], [8.245, 7.172, 13.562], [3.44, 7.88, 13.542], [0.279, 3.532, 14.244], [6.833, 9.14, 15.007], [2.358, 3.842, 14.286]]}, "run_times": ["melt and quench of 2 cells with the learned potential PET-MAD, 64 runs (163 atoms): 3,228 to 6,364 s each on 4 vCPUs (AMD EPYC, Intel Xeon).", "r²SCAN relaxation, 128 runs (163 atoms): 107 to 753 s each on 16 vCPUs (AMD EPYC, Intel Xeon).", "HSE06 single point, 4 runs (163 atoms): 547 to 902 s each on 16 vCPUs (AMD EPYC, Intel Xeon)."]}